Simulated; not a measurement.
{"formula": "CaNiCoF6", "space_group": "P4_2nm", "property": "relaxed structure and formation energy", "method": {"name": "r²SCAN+U (U = 2.4 eV on Ni and 2.3 eV on Co)", "program": "dft", "known_error": "On oxides and halides with a U in our tests, it missed measured formation enthalpies by 0.03 eV per atom and volumes by 1% on average. Its competing phases and elements may have used any of our builds. Put on one zero, their energies agreed within 0.13 meV per atom in nine of ten, but about one magnetic run in fifty ended in another state."}, "notes": ["A learned potential took the relaxation's first steps, and DFT finished it. No distortion of lower symmetry was looked for, except any that an order of spins or orbitals brings, so the crystal may be unstable against one.", "The hull is built from a list of measured and predicted phases of these elements, in the same method. Most of those were relaxed by a learned potential and then loosely by DFT, which in a few left the potential's cell as it was.", "The energies of the metals with a U, and of O₂, F₂ and Cl₂, each have a shift that is fitted to measured formation enthalpies.", "In our tests on fluorides of Cr and Co, the method favoured the metal's higher valence by about 0.2 eV per metal atom, which bears on the energy above the hull.", "A label such as F1 counts that element's sites, in the structure's order.", "The formation energy is relative to fcc Ca, Ni's fitted energy, Co's fitted energy and F₂'s fitted energy.", "Our list of phases has no other structure of this formula, so none was compared.", "In our tests on five chlorides and bromides, the gap in r²SCAN with a U was up to 1.5 eV too narrow. We have tested no fluoride, whose gap may be several eV too narrow.", "r²SCAN+U can choose the wrong magnetic order, or give one to a crystal that really has none."], "caution": "Some of these results are doubtful; see the notes after them.", "values": {"formation_energy_eV_per_atom": -2.932, "energy_above_hull_meV_per_atom": 45, "band_gap_eV": 4.09, "gap_is_direct": false, "least_direct_gap_eV": 4.1, "density_g_per_cm3": 3.92, "volume_Å3_per_atom": 12.78, "magnetic_order": "ferrimagnetic", "kind_of_order_is_decided_in_this_method": true, "net_moment_μB_per_formula_unit": 1.0, "dimensions_of_bonding": 3, "is_polar": true, "nearest_neighbours_Å": {"Ni–F": 2.02, "Co–F": 2.04, "Ca–F": 2.2}, "neighbours": {"Ca": "6 F (2 at 2.20, 2 at 2.24 and 2 at 2.25 Å) [CaF₆ octahedron, angles 77 to 102°]", "Ni": "6 F (4 at 2.02 and 2 at 2.04 Å) [NiF₆ octahedron, angles 75 to 99°]", "Co": "6 F (2 at 2.04 and 4 at 2.07 Å) [CoF₆ octahedron, angles 73 to 100°]", "F1": "1 Ni at 2.02 Å, 1 Co at 2.07 Å and 1 Ca at 2.20 Å", "F2": "1 Ni at 2.04 Å, 1 Co at 2.04 Å and 1 Ca at 2.25 Å", "F3": "1 Ni at 2.02 Å, 1 Co at 2.07 Å and 1 Ca at 2.24 Å"}, "shortest_distances_of_other_pairs_Å": {"Ca–Co": 3.23, "Ca–Ni": 3.24, "Ni–Co": 3.26}, "lowest_mixture_of_other_formulas": [{"formula": "CaF2", "space_group": "Fm-3m", "share_of_atoms": 0.333, "formation_energy_eV_per_atom": -4.259, "structure_is_from": "the Materials Project"}, {"formula": "CoF2", "space_group": "P4_2/mnm", "share_of_atoms": 0.333, "formation_energy_eV_per_atom": -2.363, "structure_is_from": "the Materials Project"}, {"formula": "NiF2", "space_group": "P4_2/mnm", "share_of_atoms": 0.333, "formation_energy_eV_per_atom": -2.309, "structure_is_from": "the Materials Project"}], "energy_above_that_mixture_meV_per_atom": 45}, "structure": {"cell": {"a": 4.86, "c": 9.736}, "sites": [["Ca", "2a", 0, 0, 0], ["Ni", "2a", 0, 0, 0.3329], ["Co", "2a", 0, 0, 0.6681], ["F", "4c", 0.1794, 0.1794, 0.4978], ["F", "4c", 0.2036, 0.2036, 0.1806], ["F", "4c", 0.2072, 0.2072, 0.8228]], "relaxed_in": "r²SCAN+U (U = 2.4 eV on Ni and 2.3 eV on Co)", "before_relaxation": {"source": "a calculated one from the Alexandria database", "space_group": "P4_2nm", "cell": {"a": 4.916, "c": 9.825}, "sites": [["Ca", "2a", 0, 0, 0], ["Ni", "2a", 0, 0, 0.3333], ["Co", "2a", 0, 0, 0.6682], ["F", "4c", 0.1795, 0.1795, 0.4984], ["F", "4c", 0.2039, 0.2039, 0.1804], ["F", "4c", 0.207, 0.207, 0.8229]]}}, "notes_on_the_results": {"notes": ["Through its 6 F, Ca shares edges with 1 Ni and 1 Co, and corners with 4 Ni and 4 Co. Through its 6 F, Ni shares edges with 1 Ca and 1 Co, and corners with 4 Ca and 4 Co. Through its 6 F, Co shares edges with 1 Ca and 1 Ni, and corners with 4 Ca and 4 Ni.", "Occupations of the d shells' natural orbitals, out of 1 for each spin, with U = 2.3 eV on Co and 2.4 eV on Ni: Ni, majority 1.00 × 5 and minority 1.00 × 3, 0.10 × 2; Co, majority 1.00 × 5 and minority 1.00 × 2, 0.09, 0.08, 0.03.", "The electrons with a U may settle in several states, and this is the lowest that a search found in this cell.", "The band gap is indirect, from Z to R. Both edges of the gap belong to the minority spin. The least direct gap within one spin lies at Γ."]}, "run_times": {"relaxation_and_ground_state": ["The learned potential PET-OMat, first guess at the structure, which DFT may not use (18 atoms): 9 s on 4 vCPUs (AMD EPYC).", "r²SCAN+U single point, 17 runs: from 13 s (18 atoms, 75 k-points, light settings) to 44 s (36 atoms, 32 k-points, spin-polarised, light settings) on 4 vCPUs (AMD EPYC), summing to 7.2 min.", "r²SCAN+U single point, 8 runs (spin-polarised): from 20 s (18 atoms, 192 k-points) to 37 s (36 atoms, 32 k-points, light settings) on 16 vCPUs (AMD EPYC), summing to 3.4 min.", "r²SCAN+U search for the lowest filling of the orbitals, 2 runs (18 atoms, 18 k-points, spin-polarised, light settings): 19 to 84 s each on 4 vCPUs (AMD EPYC).", "r²SCAN+U relaxation (18 atoms, 75 k-points, spin-polarised, 5 steps): 17 s on 16 vCPUs (AMD EPYC).", "r²SCAN+U single point with band energies, 2 runs (18 atoms, 192 k-points, spin-polarised): 27 s (bands at 49 k-points) and 27 s (bands at 26 k-points) on 16 vCPUs (AMD EPYC).", "Together these used 1.8 vCPU-hours."]}}